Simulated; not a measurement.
{"material": "HfO2 with La on 6.25% of the cation sites and H on 3.12% of the anion sites, stress-free", "series": ["HfO2 with 2 La on cation sites and 2 X on anion sites, in a cell of 32 formula units, stress-free: the element X changes", "Fluorite oxides with 2 La on cation sites and 2 H on anion sites, in a cell of 32 formula units, stress-free: the host changes", "HfO2 with 2 X on cation sites and 2 H on anion sites, in a cell of 32 formula units, stress-free: the element X changes", "HfO2 with n La on cation sites and n H on anion sites, in a cell of 32 formula units, stress-free: the number n changes"], "method": "Plane-wave PAW DFT in our DFT code, with static nuclei, in a neutral periodic cell of 32 formula units, Hf30La2O62H2. Structures were searched with the learned potential PET-MAD, which also proposed the steps, and relaxed on r²SCAN+rVV10's forces at the k-point (¼, ¼, ¼). Values in r²SCAN, PBEsol and LDA are each relaxed again in that functional, on its own lattice, and HSE06's are single points on the r²SCAN+rVV10 structures. Energies, gaps and charges are taken on four k-points that include Γ, after a search for lower electronic states, which also tries spin in the main method, and in the others if the gap is narrow. A gap is between the last filled and the first empty level there, a defect's included. The smooth cutoff is centred at 570 eV, or 510 eV in HSE06. The cell's edges are free and its angles held. The polar phase's long axis is a, its polar and spacer layers alternate along b, and its polar axis is c. Space groups are those of the pure oxides. The starting state was tested for a plateau by relaxing its atoms further, towards 0.001 eV/Å, and then its cell if they moved, and any fall of over 0.5 meV per formula unit was kept. The reversed states and any minimum on a route weren't tested so. The cations are in one fixed quasi-random arrangement. Coordinations are Hoppe's effective ones, with their weighted bond lengths. The dopants' and vacancies' sites aren't searched again in the reversed state, so it can differ in energy. Uniform reversal is a climbing elastic band on which the rows of anions along c are held in step, as is the ions' net shift along a and b. The atoms are otherwise free. A barrier is its top over the starting state. That top wasn't tested for a second unstable direction, so a lower way may lie beside it. The polarisation is half the charge that a reversal moves along c, by Berry phases. Those phases, and the images' and the reversed state's energies, are at (¼, ¼, ¼). The steepest slope is the field along c at which the band's own path would run downhill throughout. Nothing is relaxed in a field, so it only estimates the intrinsic coercive field. Real films switch by nuclei and moving walls, at lower fields. The free path holds no atoms, and its barrier depends on the cell's size. It was searched with PET-MAD, on which its way between the saddles rests. The other methods have only the saddle that is highest in the main one.", "known_errors": ["The checks against measurements give mean differences, for r²SCAN+rVV10 unless another method is named. Our marks were set beforehand. A value's is in brackets, and changes between compositions or stresses have to be within 50% of their size, with 80% going the right way.", "The polarisation by the tetragonal route, against spontaneous ones inferred from Y-doped HfO2 films: 12% off on 3 values (mark 20%). This met our marks.", "That polarisation, against √3 times the remanent one of (111) HfO2 films with Ce, Y or Zr: 2.1 times as large on 5 values (mark 20%); the changes are 46% off; 2 of 2 go the right way. This missed our marks. A remanent value counts only the part of a film that is polar and switches.", "The steepest slope of a uniform reversal's energy against its polarisation, on the route where it's least, against the coercive fields along c of (111) HfO2 films with Ce, Y or Zr: 7.7 times as large on 5 values (mark 50%). This missed our marks. Films switch by nuclei and moving walls.", "Barriers have no measured values. Other dopants weren't checked, nor the effects of vacancies or strain.", "VASP's r²SCAN+rVV10 differs by 4% on 22 barriers (of 74 meV per formula unit on average).", "In undoped crystals, on 24 barriers (of 106 meV per formula unit on average), the differences from the RPA are 5% for r²SCAN+rVV10, 7% for r²SCAN, 5% for PBEsol, 9% for LDA and 12% for HSE06.", "The free path is searched twice, the second time harder, and the lower sound one is kept. ", "Our DFT code warns that the Berry phases' mesh is coarse, but 2×2×4 k-points changed 15 polarisations by 0.3% at most.", "Another quasi-random arrangement of the dopants changed 48 uniform barriers by 11% on average, and 37 meV per formula unit at most."], "starting_state": {"r²SCAN+rVV10": {"a_b_c_A": [5.257, 5.049, 5.081], "volume_per_cation_site_A3": 33.71, "by_element": {"La": {"coordination": 7.0, "bond_A": 2.366, "bader_charge_e": 2.12}, "Hf": {"coordination": 6.7, "bond_A": 2.13, "bader_charge_e": 2.72}, "O": {"coordination": 3.4, "bond_A": 2.136, "bader_charge_e": -1.36}, "H": {"coordination": 2.8, "bond_A": 2.086, "bader_charge_e": -0.63}}, "mean_anion_shifts_from_fluorite_A": {"tetragonal_along_a": 0.35, "polar_along_c": 0.28, "antipolar_along_c": 0.283}}, "gap_eV": {"r²SCAN+rVV10": 4.67, "HSE06": 5.78}}, "uniform_reversal": {"by the tetragonal structure": {"motion": "The threefold oxygens go back through their fluorite sites, and the same layers end polar.", "barrier_meV_per_formula_unit": {"r²SCAN+rVV10": 86.4, "r²SCAN": 81.4, "PBEsol": 78.4, "LDA": 79.9, "HSE06": 78.0}, "polarisation_uC_per_cm2": {"r²SCAN+rVV10": 48.6, "r²SCAN": 46.7, "PBEsol": 48.8, "LDA": 50.9}, "steepest_slope_as_a_field_there_and_back_MV_per_cm": {"r²SCAN+rVV10": [17.7, 11.4], "r²SCAN": [17.7, 10.6], "PBEsol": [16.7, 10.7], "LDA": [17.4, 11.4]}, "reversed_state's_energy_meV_per_formula_unit": {"r²SCAN+rVV10": 41.1, "r²SCAN": 39.3, "PBEsol": 36.9, "LDA": 39.3}, "r²SCAN+rVV10": {"tetragonal_minimum": "a distorted one, in which only 43% of the Hf and Zr that could have eight bonds keep them", "anions'_mean_travel_against_the_cations_A": 0.545, "effective_charge_of_an_anion_over_that_travel_e": -1.87, "images": {"charge_switched_uC_per_cm2": [0.0, 8.1, 17.2, 27.8, 40.6, 50.7, 58.4, 64.2, 70.8, 78.3, 84.9, 91.3, 97.2], "energy_meV_per_formula_unit": [0.0, 14.0, 46.4, 76.6, 86.4, 80.3, 73.5, 77.4, 80.4, 76.2, 62.8, 47.9, 41.1], "largest_force_left_eV_per_A": 0.06}}, "top": {"r²SCAN+rVV10": {"a_b_c_A": [5.233, 5.079, 5.106], "volume_per_cation_site_A3": 33.92, "by_element": {"La": {"coordination": 7.6, "bond_A": 2.385, "bader_charge_e": 2.12}, "Hf": {"coordination": 6.3, "bond_A": 2.122, "bader_charge_e": 2.73}, "O": {"coordination": 3.1, "bond_A": 2.131, "bader_charge_e": -1.37}, "H": {"coordination": 2.6, "bond_A": 2.157, "bader_charge_e": -0.63}}, "mean_anion_shifts_from_fluorite_A": {"tetragonal_along_a": 0.293, "polar_along_c": 0.049, "antipolar_along_c": 0.04}}, "gap_eV": {"r²SCAN+rVV10": 4.76, "HSE06": 5.83}}}, "with the layers changing roles": {"motion": "The spacer layers turn polar as the polar ones turn into spacers. Halfway is the Pbcn structure, or the tetragonal one where the antipolar shift vanishes.", "barrier_meV_per_formula_unit": {"r²SCAN+rVV10": 93.1, "r²SCAN": 68.4, "PBEsol": 90.4, "HSE06": 54.2}, "HSE06_along_the_band": {"about": "The r²SCAN+rVV10 top is image 9, where the start is 0. HSE06 was run on each inner image whose r²SCAN+rVV10 energy over the start is positive and exceeds 80% of HSE06's at that top, and its highest counts as its top. Its own path wasn't relaxed.", "energy_by_image_meV_per_formula_unit": {"2": 29.0, "3": 40.4, "4": 34.8, "5": 19.5, "6": 9.5, "7": 22.6, "8": 41.0, "9": 53.2, "10": 54.2, "11": 37.3}}, "another_way": "In r²SCAN+rVV10 this band keeps an antipolar shift halfway, as the Pbcn structure does. A second band to the same state, begun by the tetragonal structure, has a barrier of 95.3 meV per formula unit.", "polarisation_uC_per_cm2": {"r²SCAN+rVV10": 50.3, "r²SCAN": 48.0, "PBEsol": 50.4, "LDA": 53.0}, "steepest_slope_as_a_field_there_and_back_MV_per_cm": {"r²SCAN+rVV10": [16.0, 11.5], "r²SCAN": [14.9, 10.1], "PBEsol": [15.2, 11.0]}, "reversed_state's_energy_meV_per_formula_unit": {"r²SCAN+rVV10": 36.1, "r²SCAN": 34.6, "PBEsol": 32.9, "LDA": 36.2}, "no_field": "In LDA the band takes another way, or is too irregular for one.", "antipolar_shift_near_halfway_A": {"r²SCAN+rVV10": 0.39, "r²SCAN": 0.4, "PBEsol": 0.38, "LDA": 0.01}, "r²SCAN+rVV10": {"anions'_mean_travel_against_the_cations_A": 0.554, "effective_charge_of_an_anion_over_that_travel_e": -1.91, "images": {"charge_switched_uC_per_cm2": [0.0, 10.1, 20.6, 30.2, 38.1, 45.2, 49.7, 53.9, 59.4, 64.7, 78.1, 90.7, 100.6], "energy_meV_per_formula_unit": [0.0, 15.8, 50.2, 74.2, 80.4, 76.2, 73.4, 79.6, 89.5, 93.1, 78.5, 48.8, 36.1], "largest_force_left_eV_per_A": 0.08}}, "top": {"r²SCAN+rVV10": {"a_b_c_A": [5.504, 5.045, 5.138], "volume_per_cation_site_A3": 35.67, "by_element": {"La": {"coordination": 6.7, "bond_A": 2.365, "bader_charge_e": 2.14}, "Hf": {"coordination": 5.8, "bond_A": 2.085, "bader_charge_e": 2.73}, "O": {"coordination": 2.9, "bond_A": 2.092, "bader_charge_e": -1.37}, "H": {"coordination": 2.7, "bond_A": 2.094, "bader_charge_e": -0.63}}, "mean_anion_shifts_from_fluorite_A": {"tetragonal_along_a": 0.462, "polar_along_c": -0.083, "antipolar_along_c": 0.303}}, "gap_eV": {"r²SCAN+rVV10": 4.98, "HSE06": 6.1}}}, "across the cation planes": {"motion": "The threefold oxygens go on through a plane of cations, by the Pbcm structure. That moves charge the opposite way to the other two routes.", "barrier_meV_per_formula_unit": {"r²SCAN+rVV10": 156.3, "r²SCAN": 166.9, "PBEsol": 156.3, "LDA": 155.0, "HSE06": 181.8}, "polarisation_uC_per_cm2": {"r²SCAN+rVV10": 66.4, "r²SCAN": 67.8, "PBEsol": 66.6, "LDA": 66.2}, "steepest_slope_as_a_field_there_and_back_MV_per_cm": {"r²SCAN+rVV10": [17.4, 17.4], "r²SCAN": [18.2, 18.2], "PBEsol": [17.9, 17.9], "LDA": [18.5, 18.5]}, "reversed_state's_energy_meV_per_formula_unit": {"r²SCAN+rVV10": -0.1, "r²SCAN": -0.1, "PBEsol": -0.1, "LDA": -0.1}, "r²SCAN+rVV10": {"anions'_mean_travel_against_the_cations_A": 0.71, "effective_charge_of_an_anion_over_that_travel_e": -1.97, "images": {"charge_switched_uC_per_cm2": [0.0, 7.9, 18.7, 32.8, 48.9, 66.4, 84.0, 100.2, 114.2, 124.9, 132.8], "energy_meV_per_formula_unit": [0.0, 10.6, 43.9, 94.6, 139.1, 156.2, 138.9, 94.0, 43.2, 10.3, -0.1], "largest_force_left_eV_per_A": 0.06}}, "top": {"r²SCAN+rVV10": {"a_b_c_A": [5.278, 4.998, 5.016], "volume_per_cation_site_A3": 33.08, "by_element": {"La": {"coordination": 6.8, "bond_A": 2.375, "bader_charge_e": 2.12}, "Hf": {"coordination": 6.2, "bond_A": 2.112, "bader_charge_e": 2.71}, "O": {"coordination": 3.0, "bond_A": 2.109, "bader_charge_e": -1.36}, "H": {"coordination": 2.0, "bond_A": 2.073, "bader_charge_e": -0.62}}, "mean_anion_shifts_from_fluorite_A": {"tetragonal_along_a": 0.362, "polar_along_c": 0.627, "antipolar_along_c": 0.627}}, "gap_eV": {"r²SCAN+rVV10": 4.73, "HSE06": 5.74}}}}, "easiest_uniform_route": {"r²SCAN+rVV10": "by the tetragonal structure", "r²SCAN": "with the layers changing roles", "PBEsol": "by the tetragonal structure", "HSE06": "with the layers changing roles"}, "lowest_free_path_found": {"search": "PET-MAD relaxed 14 paths, towards 3 reversed states. The one that was kept, by its r²SCAN+rVV10 top, began as the route across the cation planes, taken by single rows of oxygen. It has 6 high summits in PET-MAD, of which r²SCAN+rVV10 refined 2.", "barrier_meV_per_formula_unit": {"r²SCAN+rVV10": 40.1, "r²SCAN": 44.7, "PBEsol": 40.3, "LDA": 38.9, "HSE06": 49.8}, "PET-MAD": {"deepest_well_on_the_way_under_both_polar_states_meV_per_formula_unit": 8}, "r²SCAN+rVV10": {"barrier_eV_per_cell": 1.28, "barrier_over_the_lowest_uniform_one": 0.46, "rows_of_oxygen_at_the_top": {"under a fifth of the way": 5, "on their way": 2, "over four fifths of the way": 1}}, "top": {"r²SCAN+rVV10": {"a_b_c_A": [5.239, 5.027, 5.078], "volume_per_cation_site_A3": 33.43, "by_element": {"La": {"coordination": 6.9, "bond_A": 2.373, "bader_charge_e": 2.12}, "Hf": {"coordination": 6.7, "bond_A": 2.129, "bader_charge_e": 2.72}, "O": {"coordination": 3.3, "bond_A": 2.132, "bader_charge_e": -1.36}, "H": {"coordination": 2.8, "bond_A": 2.078, "bader_charge_e": -0.62}}, "mean_anion_shifts_from_fluorite_A": {"tetragonal_along_a": 0.343, "polar_along_c": 0.465, "antipolar_along_c": 0.471}}, "gap_eV": {"r²SCAN+rVV10": 4.56, "HSE06": 5.67}}}, "changes": {"from": "HfO2, stress-free", "the barrier to uniform reversal by the tetragonal structure, in meV per formula unit": {"r²SCAN+rVV10": 0.8, "r²SCAN": -3.2, "PBEsol": -1.4, "LDA": 1.0, "HSE06": -2.2, "methods_agree_on_the_sign": "too close to tell"}, "the barrier to uniform reversal with the layers changing roles, in meV per formula unit": {"r²SCAN+rVV10": 0.3, "r²SCAN": 2.9, "PBEsol": 0.1, "HSE06": 2.2, "methods_agree_on_the_sign": "too close to tell among these, but there is no value in LDA"}, "the barrier to uniform reversal across the cation planes, in meV per formula unit": {"r²SCAN+rVV10": -11.4, "r²SCAN": -15.1, "PBEsol": -14.2, "LDA": -11.2, "HSE06": -18.3, "methods_agree_on_the_sign": "yes"}, "the barrier on the lowest free path found, in meV per formula unit": {"r²SCAN+rVV10": -20.8, "r²SCAN": -20.7, "PBEsol": -19.7, "LDA": -20.8, "methods_agree_on_the_sign": "yes"}, "the polarisation that reverses by the tetragonal structure, in μC/cm²": {"r²SCAN+rVV10": -5.3, "r²SCAN": -5.5, "PBEsol": -5.6, "LDA": -6.0, "methods_agree_on_the_sign": "yes"}, "the polarisation that reverses across the cation planes, in μC/cm²": {"r²SCAN+rVV10": -1.8, "r²SCAN": -1.5, "PBEsol": -1.1, "LDA": -1.2, "methods_agree_on_the_sign": "yes"}}, "r²SCAN+rVV10_structure_at_the_top_by_the_tetragonal_structure": {"cell_A": [[10.465, 0.0, 0.0], [0.0, 10.158, 0.0], [0.0, 0.0, 10.212]], "fractional_positions": {"La": "0.0077 0.0038 0.0237; 0.2463 0.5095 0.2656", "Hf": "0.0090 0.0096 0.5131; 0.9944 0.2559 0.2660; 0.9918 0.2536 0.7690; 0.0039 0.5087 0.0115; 0.0018 0.4977 0.5159; 0.9859 0.7433 0.2620; 0.9968 0.7453 0.7593; 0.2460 0.0040 0.2676; 0.2419 0.0028 0.7536; 0.2648 0.2384 0.9990; 0.2590 0.2477 0.5098; 0.2423 0.4993 0.7681; 0.2640 0.7480 0.0062; 0.2479 0.7519 0.5206; 0.4991 0.9950 0.0160; 0.4990 0.9922 0.5125; 0.5056 0.2388 0.2727; 0.4992 0.2431 0.7601; 0.5026 0.5018 0.0070; 0.4991 0.5031 0.5185; 0.5072 0.7436 0.2726; 0.5055 0.7468 0.7568; 0.7541 0.0016 0.2748; 0.7510 0.0087 0.7660; 0.7355 0.2468 0.0225; 0.7476 0.2505 0.5178; 0.7475 0.4963 0.2670; 0.7531 0.5024 0.7679; 0.7413 0.7429 0.0228; 0.7604 0.7501 0.5194", "O": "0.1561 0.1504 0.1428; 0.0998 0.1361 0.3849; 0.1496 0.1330 0.6295; 0.1190 0.1450 0.8750; 0.0740 0.3999 0.1627; 0.1433 0.3830 0.4273; 0.0858 0.3974 0.6738; 0.1622 0.3942 0.9238; 0.1313 0.6596 0.1276; 0.0969 0.6455 0.4004; 0.1494 0.6356 0.6450; 0.1009 0.6288 0.8832; 0.0900 0.8995 0.2057; 0.1749 0.9111 0.4361; 0.0895 0.8903 0.6616; 0.1642 0.8790 0.8964; 0.4050 0.1410 0.1257; 0.3552 0.1353 0.3786; 0.4003 0.1221 0.6287; 0.3584 0.1078 0.8781; 0.4059 0.3751 0.3934; 0.3408 0.3668 0.6500; 0.4086 0.3582 0.8979; 0.4030 0.6340 0.1379; 0.3675 0.6450 0.4089; 0.3993 0.6142 0.6540; 0.3527 0.6071 0.8988; 0.3346 0.8958 0.1228; 0.4090 0.8900 0.3698; 0.3537 0.8713 0.6414; 0.4183 0.8558 0.8936; 0.6447 0.1159 0.1501; 0.6049 0.1151 0.3973; 0.6490 0.1305 0.6490; 0.5984 0.1305 0.8975; 0.5788 0.3668 0.1366; 0.6523 0.3600 0.3829; 0.5944 0.3746 0.6386; 0.6542 0.3829 0.8934; 0.6446 0.6130 0.1370; 0.6044 0.6094 0.3850; 0.6503 0.6248 0.6367; 0.6032 0.6294 0.8879; 0.5916 0.8632 0.1369; 0.6552 0.8625 0.3900; 0.6006 0.8780 0.6400; 0.6702 0.8844 0.8984; 0.8835 0.1293 0.1672; 0.8495 0.1138 0.4136; 0.9021 0.1177 0.6557; 0.8471 0.1328 0.8978; 0.8322 0.3709 0.1407; 0.8958 0.3734 0.3954; 0.8439 0.3725 0.6418; 0.9028 0.3878 0.8880; 0.8872 0.6207 0.1353; 0.8502 0.6221 0.3865; 0.8992 0.6232 0.6358; 0.8494 0.6397 0.8830; 0.8410 0.8653 0.1501; 0.9080 0.8679 0.4081; 0.8426 0.8644 0.6612", "H": "0.3423 0.3727 0.1214; 0.9084 0.8662 0.8841"}}, "notes_on_the_results": {"doubts": ["In LDA the band with the layers changing roles settled on another way than in r²SCAN+rVV10, so its top (87.5 meV per formula unit) isn't counted as this route's barrier."]}, "run_times": ["tighter r²SCAN+rVV10 relaxations of the phases in our DFT code, 15 runs (96 atoms): 67 to 132 s each on 8 vCPUs (AMD EPYC 9755).", "one route's r²SCAN+rVV10 relaxations and elastic bands in our DFT code, with starts and steps from PET-MAD, 5 runs (96 atoms): 808 to 2,512 s each on 8 vCPUs (AMD EPYC 9755).", "a search for paths with PET-MAD, and its r²SCAN+rVV10 saddles in our DFT code, 2 runs (96 atoms): 1,324 to 1,624 s each on 16 vCPUs (AMD EPYC 9755, Intel Xeon 6975P-C).", "r²SCAN+rVV10 single points in our DFT code, with a search for lower electronic states and Bader charges (96 atoms): 2,181 s on 8 vCPUs (AMD EPYC 9755).", "the phases, bands and saddle relaxed again in r²SCAN, in our DFT code, with steps from PET-MAD (96 atoms): 2,456 s on 8 vCPUs (AMD EPYC 9755).", "tighter r²SCAN relaxations of the phases in our DFT code (96 atoms): 473 s on 8 vCPUs (AMD EPYC 9755).", "r²SCAN single points in our DFT code, with a search for lower electronic states (96 atoms): 1,110 s on 8 vCPUs (AMD EPYC 9755).", "the phases, bands and saddle relaxed again in PBEsol, in our DFT code, with steps from PET-MAD (96 atoms): 2,360 s on 8 vCPUs (AMD EPYC 9755).", "tighter PBEsol relaxations of the phases in our DFT code (96 atoms): 457 s on 8 vCPUs (AMD EPYC 9755).", "PBEsol single points in our DFT code, with a search for lower electronic states (96 atoms): 262 s on 8 vCPUs (AMD EPYC 9755).", "the phases, bands and saddle relaxed again in LDA, in our DFT code, with steps from PET-MAD (96 atoms): 4,186 s on 8 vCPUs (AMD EPYC 9755).", "tighter LDA relaxations of the phases in our DFT code (96 atoms): 252 s on 8 vCPUs (AMD EPYC 9755).", "LDA single points in our DFT code, with a search for lower electronic states (96 atoms): 294 s on 8 vCPUs (AMD EPYC 9755).", "HSE06 single points in our DFT code, with a search for lower electronic states, 2 runs (96 atoms): 85 to 94 s each on one H100.", "r²SCAN+rVV10 single points in our DFT code, with a search for lower electronic states and Berry phases (96 atoms): 3,160 s on 8 vCPUs (AMD EPYC 9755).", "r²SCAN single points in our DFT code, with a search for lower electronic states and Berry phases (96 atoms): 3,019 s on 8 vCPUs (AMD EPYC 9755).", "PBEsol single points in our DFT code, with a search for lower electronic states and Berry phases (96 atoms): 949 s on 8 vCPUs (AMD EPYC 9755).", "LDA single points in our DFT code, with a search for lower electronic states and Berry phases (96 atoms): 843 s on 8 vCPUs (AMD EPYC 9755).", "r²SCAN+rVV10 single points in our DFT code, with a search for lower electronic states, 3 runs (96 atoms): 296 to 455 s each on 8 vCPUs (AMD EPYC 9755)."]}